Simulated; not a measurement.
{"formula": "KSn2(PO4)3", "space_group": "R-3c", "property": "band gap under pressure", "method": {"name": "r²SCAN, from cells of slightly less and more volume with the shape and atoms relaxed, at 0 K", "program": "dft", "known_error": "In our tests of r²SCAN on nine mostly stiff crystals without moments, the gap's dE/d ln V was on average 1.0 eV from the measured one and its dE/dP 7 meV per GPa, though a soft crystal's error per GPa can be many times that."}, "notes": ["The slopes leave out spin–orbit coupling, which can change them.", "The remaining notes are on the crystal's structure and ground state.", "The gap in r²SCAN is typically 20 to 30% too narrow, by our tests."], "caution": "The crystal's structure or ground state is in some doubt; see the notes after the results.", "values": {"gap_slope_with_pressure_meV_per_GPa": 103, "gap_slope_with_log_volume_eV": -13.9, "least_direct_gap_slope_with_log_volume_eV": -13.9, "hydrostatic_bulk_modulus_GPa": 136}, "structure": {"cell": {"a": 8.552, "c": 23.658}, "sites": [["K", "6b", 0, 0, 0], ["Sn", "12c", 0, 0, 0.1513], ["P", "18e", 0.2883, 0, 0.25], ["O", "36f", 0.0252, 0.1944, 0.9035], ["O", "36f", 0.0556, 0.2188, 0.1984]], "relaxed_in": "r²SCAN", "starting_structure": "a calculated one from the Materials Cloud three-dimensional crystals database, as copied in the data set Massive Atomic Diversity"}, "ground_state": {"method": "r²SCAN", "program": "dft", "energy_above_hull_meV_per_atom": 8, "band_gap_eV": 4.16, "band_gap_with_spin_orbit_eV": 4.17, "magnetic_order": "none"}, "notes_on_the_results": {"notes": ["With 2% less and more volume (steps of 0.02 in ln V), and the shape and atoms relaxed, the pressure changes by +2.83 and −2.60 GPa, which is a bulk modulus of 136 GPa. Each 1% of volume changes a by 0.36% and c by 0.29%.", "The r²SCAN gap changes by +276 meV when squeezed and by −281 meV when stretched, so dE/d ln V is −13.92 eV and dE/dP is 102.5 meV per GPa.", "The gap stays direct, so the least direct gap has nearly the same slope.", "The remaining notes are on the crystal's structure and ground state.", "The crystal lies 8 meV per atom above another structure of this formula, a measured one (COD 2230978) in space group R-3."]}, "run_times": {"this_property": ["r²SCAN relaxation in a fixed cell, 7 runs (36 atoms, 108 k-points): from 16 s (2 steps) to 41 s (6 steps) on 16 vCPUs, summing to 2.9 min.", "r²SCAN single point with band energies, 3 runs (36 atoms, 25 k-points, bands at 24 k-points): 10 to 12 s each on 16 vCPUs (AMD EPYC), summing to 33 s.", "Together these used 54 vCPU-minutes."]}}